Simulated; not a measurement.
{"step": "RhCl(PF3)* → RhCl* + PF3*", "covered_by": "I*, 4 in the cell, or 4.0 a nm²", "face": "Rh(111)", "about": "Part of a network of reactions for the thermal atomic layer deposition of Rh on itself. The slab was cut from the crystal at rev-vdW-DF2's lattice (a = 3.811 Å), and is 6.6 Å thick, with its lowest 50% of atoms held. In rev-vdW-DF2's tests of this slab with Cl, CO and an adatom, a finer k-mesh than the energies' moved an energy of adsorption by up to 0.01 eV (0.6%), a wider cell (where the site was the same) by 0.04 eV (2.1%), and more held layers by 0.06 eV (3.0%), where the percentages are of those energies' mean size. The clean slab has no moment in rev-vdW-DF2, but r²SCAN+rVV10 has a magnetic state that is 3 meV an atom lower, which isn't used.", "method": "Plane-wave PAW DFT in our DFT code. rev-vdW-DF2 made the structures and vibrations, from starts that learned potentials proposed, and r²SCAN+rVV10, optB88-vdW and RPBE are single points on those structures. optB88-vdW is close kin to rev-vdW-DF2, so their agreement shows little. RPBE has no dispersion, so it binds large fragments too weakly, to the slab and to each other. A star marks what is adsorbed. Energies are electronic, with no zero-point energy unless they say so. PET-MAD ran with D3 dispersion. The slab is Rh64, with its lowest 32 atoms held, in a cell of 1.01 nm² by 25 Å, with a dipole correction. Its k-mesh is 2×2 shifted for structures and 3×3 shifted for energies, which are extrapolated from a Gaussian smearing of 0.2 eV. Each energy had a search for lower electronic states. rev-vdW-DF2's also tested for a magnet, and the other methods have spin only where it found one. In a bond or a structure the slab's atoms are marked (s) and the layer's (l), and z is from the slab's highest atom under the layer alone. Atoms count as bonded within 1.22 times the sum of their covalent radii plus 0.1 Å, and hollows of different stacking aren't told apart. Wavenumbers are with the slab held still, so by the reduced mass the stretch of a bond to one of its atoms is too low, by up to about half where that atom is much the lighter. The layer is held still too, so the stretch of a heavy atom's bond to one of its light atoms can be several times too low. The layer's copies are spectators, and whatever the equation names is added to them. Every structure has that same count, which stay whole on the slab but are arranged anew, and its energy is taken against the layer alone, as its own search arranged it, which needn't be the lowest way. What is added can squeeze the spectators into the rest of a small cell, which can cost more than on a wide face at this coverage. Only a metal atom that is added, bare or in a complex, may bond to spectators, and not if one of its ligands is their like. Any other bond to one counts as another species, and so as another step. Whether such a layer would form, or last at a process's temperature, isn't tested here. Each reactant and product is at its lowest found, in a cell of its own with the whole layer.", "the_layer_alone_in_rev-vdW-DF2": {"copies_by_their_bonds": {"I to 3 Rh": 4}}, "search": "The learned potential PET-MAD began 18 scans and 40 guesses with the bonds half made, tried tops in 64 further arrangements of the spectators, and refined the lowest. DFT tried 2 of its lowest paths, and a lower one may exist. Moves between sites, of the spectators too, are taken to be faster than the step.", "known_errors": ["Against 15 barriers of small molecules on Ru, Rh, Ir and NiAl, derived from measurements (three are those of functionals that match molecular beams, one of them RPBE), the mean absolute error was 0.41 eV (46% of the mean size) in rev-vdW-DF2, 0.50 (55%) in r²SCAN+rVV10, 0.35 (39%) in optB88-vdW and 0.16 (18%) in RPBE. On average rev-vdW-DF2 put the 7 from the gas 0.56 eV (77%) too low, the 5 splittings on the surface 0.29 eV (31%) too low and the 3 recombinations 0.28 eV (22%) too high. In rev-vdW-DF2, 29 differences between them of over 0.2 eV (0.87 on average) were 58% off, and 86% had the right sign. So rev-vdW-DF2 missed our pass mark (0.2 eV and 25%, with differences under 50% off and 85% right in sign). RPBE met it. Trends between faces are barely tested. No measured case had a halogen, a precursor or a large ligand, or was on Mo or a silicide.", "In all 26 whole reactions that were checked against tabulated enthalpies (of metal halides, carbonyls and RuO₄), all four methods put the way from the gaseous precursor to the film too far uphill, by a mean 1.6 to 1.9 eV a molecule (47% to 57% of the mean size). Their spread doesn't show this error, and how it's shared among the steps is unknown.", "That check is of clean faces. Among spectators only two values were checked, water's binding among O on Ru and CO's barrier to burning among O on Rh (with 0.44 of a layer, against the measured 0.5), and the mean absolute error was 0.18 eV (20% of the mean size) in rev-vdW-DF2, 0.33 (37%) in r²SCAN+rVV10, 0.18 (21%) in optB88-vdW and 0.27 (30%) in RPBE. These are too few for a pass.", "A lower arrangement may exist. A fragment that is no step's reactant has seldom had such a start.", "Of 161 random states and tops on covered faces, a search twice as long from another seed found one lower by over 0.1 eV for 29 (18%), by 1.12 eV at most, and only a higher one for 25. It found one for 1 of the 2 that had none.", "In 14 random cases with no spin in the narrower cells, VASP's r²SCAN+rVV10 gave the saddles' heights over their two ends within 0.008 eV of this program's on average (1.0% of their mean size), and 0.04 eV at worst."], "outcome": "The top is a saddle that was converged on DFT's forces, with a negative curvature along its mode. DFT relaxations from its two sides gave the structures before and after it. Those could stop at 0.05 eV/Å, so either may be a shelf and no true minimum.", "top_above_the_reactants_eV": {"covered": {"rev-vdW-DF2": 1.11, "r²SCAN+rVV10": 0.99, "optB88-vdW": 1.11, "RPBE": 1.48, "range": "0.49 eV, 42% of their mean size (0.12 eV without RPBE)"}, "clean": {"rev-vdW-DF2": 0.46, "r²SCAN+rVV10": 0.5, "optB88-vdW": 0.46, "RPBE": 0.53}}, "top_above_the_products_eV": {"covered": {"rev-vdW-DF2": 1.28, "r²SCAN+rVV10": 1.32, "optB88-vdW": 1.25, "RPBE": 1.4, "range": "0.15 eV, 11% of their mean size (0.07 eV without RPBE)"}, "clean": {"rev-vdW-DF2": 0.23, "r²SCAN+rVV10": 0.21, "optB88-vdW": 0.26, "RPBE": 0.36}}, "reaction_energy_eV": {"covered": {"rev-vdW-DF2": -0.17, "r²SCAN+rVV10": -0.32, "optB88-vdW": -0.14, "RPBE": 0.08, "range": "0.40 eV, 225% of their mean size (0.18 eV without RPBE)", "signs": "differ, but only by RPBE's"}, "clean": {"rev-vdW-DF2": 0.23, "r²SCAN+rVV10": 0.29, "optB88-vdW": 0.2, "RPBE": 0.17}}, "rise_of_the_top_from_the_clean_face_eV": {"rev-vdW-DF2": 0.95, "r²SCAN+rVV10": 1.06, "optB88-vdW": 0.88, "RPBE": 1.4, "range": "0.52 eV, 48% of their mean size (0.18 eV without RPBE)", "signs": "agree"}, "rates": {"about": "By transition-state theory, at kT/h over the highest in free energy of the top and the two sides, with no tunnelling, diffusion or count of equivalent paths. Where two fragments meet, a constant is per site, and is to be multiplied by both coverages. The adsorbate's atoms vibrate harmonically on a rigid slab, with imaginary modes and those under 50 cm⁻¹ raised to that, which understates the entropy of what is loosely bound. They leave out the layer's own vibrations and the entropy of its arrangements.", "°C": [200, 300, 400], "forward": {"rev-vdW-DF2_zero_point_change_to_the_top_eV": -0.01, "rev-vdW-DF2_prefactor_over_the_top_at_300_°C_per_s": "8.1e+11", "log10_rate_constant_per_s": {"rev-vdW-DF2": [0.2, 2.3, 3.7], "r²SCAN+rVV10": [1.4, 3.3, 4.6], "optB88-vdW": [0.2, 2.3, 3.7], "RPBE": [-3.7, -1.0, 1.0], "range": [5.1, 4.3, 3.6], "range_without_RPBE": [1.2, 1.0, 0.9]}}, "backward": {"rev-vdW-DF2_zero_point_change_to_the_top_eV": -0.01, "rev-vdW-DF2_prefactor_over_the_top_at_300_°C_per_s": "1.1e+12", "log10_rate_constant_per_s": {"rev-vdW-DF2": [-1.5, 0.9, 2.6], "r²SCAN+rVV10": [-1.8, 0.6, 2.3], "optB88-vdW": [-1.1, 1.2, 2.8], "RPBE": [-2.7, -0.1, 1.7], "range": [1.6, 1.3, 1.1], "range_without_RPBE": [0.7, 0.6, 0.5]}}}, "in_rev-vdW-DF2": {"apart": {"RhCl(PF3)*": "Rh to 3 Rh; Cl to 1 Rh; Rh to a spectator's I", "RhCl*": "Rh to 3 Rh; Cl to 1 Rh; Rh to a spectator's I (×2)", "PF3*": "P to 1 Rh"}, "along_the_path": {"before": {"eV_against_the_top_on_the_structures_mesh": -0.64, "parting_Rh1–P4_Å": 2.25, "bonded": "Rh to 3 Rh; Cl to 1 Rh; P to 1 Rh; Rh to a spectator's I (×2)"}, "top": {"eV_against_the_top_on_the_structures_mesh": 0.0, "parting_Rh1–P4_Å": 2.93, "bonded": "Rh to 3 Rh; Cl to 1 Rh; P to 2 Rh; Rh to a spectator's I (×2)"}, "after": {"eV_against_the_top_on_the_structures_mesh": -0.78, "parting_Rh1–P4_Å": 4.43, "bonded": "Rh to 3 Rh; Cl to 1 Rh; P to 1 Rh; Rh to a spectator's I (×2)"}}, "at_the_top": {"bonds_to_the_slab_Å": {"Rh1–Rh(s)": [2.53, 2.65, 2.66], "Cl2–Rh(s)": [2.43], "P4–Rh(s)": [2.2, 2.91]}, "own_bonds_Å": {"Rh1–Cl2": 2.38, "Rh1–P4": 2.93, "F3–P4": 1.59, "P4–F5": 1.61, "P4–F6": 1.6}, "bader_charge_e": -0.35, "bader_charges_e": {"Rh1": 0.2, "Cl2": -0.43, "F3": -0.81, "P4": 2.31, "F5": -0.8, "F6": -0.81}, "work_function_eV": {"the_layer_alone": 4.45, "with_it": 4.87}, "wavenumbers_cm-1": "61i 65 72 94 97 135 145 174 176 183 201 244 321 377 490 709 748 778", "to_the_nearest_spectators_Å": ["Rh1–I(l) 2.64", "Rh1–I(l) 2.84", "F6–I(l) 3.46"], "structure_Å": "Rh1 0.00 0.00 2.12; Cl2 2.05 -1.16 2.46; F3 -3.20 2.41 2.83; P4 -2.76 0.97 2.33; F5 -2.15 0.55 3.77; F6 -4.13 0.21 2.66; Rh(s) -0.30 -1.53 -0.04; Rh(s) -1.80 0.83 0.36; Rh(s) 1.01 0.77 -0.07; Rh(s) 2.36 -1.53 0.07; Rh(s) -4.42 0.80 -0.05; I(l) 0.25 2.58 2.60; I(l) -1.47 -2.43 2.21; I(l) -6.83 2.31 2.15"}}, "run_times": ["a search for a fragment's layers with the learned potential PET-MAD (74 atoms): 710 s on 16 vCPUs (AMD EPYC).", "anneals by molecular dynamics, and relaxations with a learned potential, and not DFT (68 atoms): 116 s on one shared H100.", "relaxations with a learned potential, and not DFT (68 atoms): 1 s on one shared H100.", "rev-vdW-DF2 relaxation of a slab in our DFT code, 5 runs (68 atoms): 39 to 93 s each on 16 vCPUs (AMD EPYC, Intel Xeon).", "rev-vdW-DF2 single point on a slab in our DFT code, with a search for lower electronic states, 4 runs (68 to 74 atoms): 23 to 928 s each on 16 vCPUs (AMD EPYC, Intel Xeon).", "a search for a fragment's poses with the learned potential PET-MAD (70 atoms): 612 s on 16 vCPUs (AMD EPYC).", "a search for a step's saddles with the learned potential PET-MAD, 2 runs (70 to 74 atoms): 1,124 to 1,406 s each on 16 vCPUs (AMD EPYC).", "a search for a fragment's poses among spectators with the learned potential PET-MAD (74 atoms): 269 s on 16 vCPUs (AMD EPYC).", "rev-vdW-DF2 search for a saddle and its ends in our DFT code, with the learned potential PET-MAD choosing the steps (74 atoms): 1,275 s on 16 vCPUs (Intel Xeon).", "r²SCAN+rVV10 single point on a slab in our DFT code, with a search for lower electronic states, 2 runs (68 to 74 atoms): 191 to 1,063 s each on 16 vCPUs (AMD EPYC, Intel Xeon).", "optB88-vdW single point on a slab in our DFT code, with a search for lower electronic states, 2 runs (68 to 74 atoms): 41 to 59 s each on 16 vCPUs (AMD EPYC).", "RPBE single point on a slab in our DFT code, with a search for lower electronic states, 2 runs (68 to 74 atoms): 47 to 64 s each on 16 vCPUs (AMD EPYC, Intel Xeon).", "rev-vdW-DF2 force constants of an adsorbate by finite differences in our DFT code (74 atoms): 515 s on 16 vCPUs (AMD EPYC)."]}